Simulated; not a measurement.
{"property": "adsorption energy", "adsorbate": "ClF3", "adsorbate_name": "chlorine trifluoride", "adsorbate_formula": "ClF3", "surface": "amorphous SiO₂ with 4.1 OH per nm²", "series": ["Adsorption of fluorinating gases on amorphous SiO₂ with 4.1 OH per nm², changing the gas", "Adsorption of the compounds MF3 on amorphous SiO₂ with 4.1 OH per nm², changing the central atom M", "Adsorption of ClF3 on hydroxylated amorphous oxides, changing the oxide", "Adsorption of ClF3 on hydroxylated SiO₂, changing its form and face", "Adsorption of ClF3 on the metals, nitrides and oxides that meet in selective deposition, changing the surface", "Adsorption of ClF3 on amorphous SiO₂, changing how the surface is ended"], "definition": "The energy of the slab with one adsorbate, less those of the relaxed clean slab and the free adsorbate, so that a negative one means binding. It has no zero-point, thermal or spin–orbit term.", "method": "Plane-wave PAW DFT, with a dipole correction and Gaussian smearing of 0.01 eV, extrapolated to none. r²SCAN+rVV10 relaxed the slabs at a cutoff of 570 eV with the Γ point. rev-vdW-DF2, RPBE-D3, HSE06-D3 and ωB97M-V are self-consistent single points on those structures, at 510 eV (570 for ωB97M-V). D3 is the dftd3 library's, with zero damping for RPBE and Becke–Johnson damping for HSE06. The free adsorbate is in a box, at Γ. The DFT code's cutoffs are the middle of a smooth edge, and its single points have its search for lower electronic states. The slab's runs have no spin, and that with the adsorbate was tested for a magnetic state.", "slab": "The slab was cut from a glass that the learned potential PET-MAD-S 1.6 quenched from the melt, and that r²SCAN+rVV10 relaxed to zero stress. Its lower part is held, and the cut bonds there are capped with H or OH. That potential chose which silanols to condense, and annealed the top, and r²SCAN+rVV10 then chose among several forms. Its cell has 60 O, 29 Si and 12 H, and one adsorbate on one side, which is 0.69 per nm².", "search": "The learned potential PET-MAD with D3 and another learned potential proposed poses from 208 starts and 48 further moves. DFT took a few steps in 10 trials, and went on to relax 4. The search was for the whole molecule, and didn't look for its reactions, whose products may lie much lower. Starts were put in contact, so a barrier may lie between the gas and a structure here.", "known_errors": "Against 14 measured energies of small molecules on hydroxylated silica, r²SCAN+rVV10 failed our check. It missed them by 0.51 eV on average (95% of their mean), mostly binding too strongly, and changes between like cases by 0.30 eV (326%). The other methods' errors in the energies were 83% in rev-vdW-DF2, 78% in RPBE-D3, 101% in HSE06-D3 and 93% in ωB97M-V. All but one of those cases set a powder against the best site of a small patch of glass, which has deep hollows and strained Si. They leave out additions across a Si–O bond, by a rule made after the first results. On quartz, the one crystal, r²SCAN+rVV10's error was 5%. None of those adsorbates had Cl or F. In 76 adsorptions of molecules on silicon and, less often, its oxide and nitride, mostly weak ones, the mean differences from our values corrected to CCSD(T) were 8% (0.05 eV) for r²SCAN+rVV10, 10% for rev-vdW-DF2, 12% for ωB97M-V, 15% for RPBE-D3 and 17% for HSE06-D3. In 70 random cases, two searches that were at least as thorough as this one differed by over 0.05 eV in five (by up to 1.2 eV, or about 50%), and in a sixth only one of them found a minimum with the molecule whole. So a lower structure is missed in a few per cent or more. In 25 cases, 1.3 to 2 times the area moved the energy by 0.02 eV on average (1%), and 0.19 at most. In 27 cases on nine crystalline faces, a slab half as thick again moved it by 0.01 eV on average (1%) and 0.08 at most, but on rutile TiO₂(110) the thickness moved it by up to 0.3 eV (12%). ", "notes": ["This is one patch of 1.5 nm² of one glass, whose sites differ from each other and from other patches'. It has strained small rings, and hollows about 5 Å deep.", "The energies here count from a higher, metastable form."], "adsorption_energy_eV": {"r²SCAN+rVV10": -0.76, "rev-vdW-DF2": -0.68, "RPBE-D3": -0.55, "HSE06-D3": -0.58, "ωB97M-V": -0.61}, "agreement": "The 5 functionals agree on the sign. They span 0.21 eV, or 28% of r²SCAN+rVV10's value.", "log10_of_the_desorption_rate_per_s": {"about": "Only an estimate, which takes the binding energy for the barrier. Its prefactor of 1e16 per second is assumed, and could be off by two or three powers of ten. Each 0.1 eV of error in the energy is about another, and r²SCAN+rVV10 mostly binds too strongly, so the true rate is probably higher, and may lie outside the range. A reaction may come first.", "150 °C": {"r²SCAN+rVV10": 7, "range_over_the_functionals": [7, 9]}, "300 °C": {"r²SCAN+rVV10": 9, "range_over_the_functionals": [9, 11]}}, "in_r²SCAN+rVV10": {"geometry": {"about": "A bond here is a distance within 0.4 Å of the sum of two covalent radii, or 0.3 Å with H.", "binding": "No atom of it is within bonding distance of the surface. It accepts 1 hydrogen bond.", "hydrogen_bonds_ang": [{"surface O–H···F": 1.77}], "height_of_its_lowest_F_over_the_outermost_O_ang": -1.07, "its_most_changed_bonds_free_and_adsorbed_ang": {"Cl–F": [[1.713, 1.797], [1.713, 1.717], [1.614, 1.617]]}, "largest_move_in_the_slab_but_for_H_ang": {"O": 0.08}, "shortest_distance_to_its_periodic_images_ang": 8.91}, "parts_of_the_energy_eV": {"straining_the_slab": 0.07, "straining_the_adsorbate": 0.06, "joining_the_two_in_those_shapes": -0.89}, "rVV10's_term_within_the_whole_eV": -0.25, "bader_charges_e": {"net_on_the_adsorbate's_atoms": -0.09, "at_its_closest_bonds_before_and_after": {"surface H (which had bonds to 1 O)": [0.62, 0.66], "adsorbate F (which had bonds to 1 Cl)": [-0.47, -0.54]}}, "dipole_of_the_free_adsorbate_debye": 0.57, "shift_of_the_vacuum_level_on_adsorption_eV": 0.1, "vibrations": {"about": "Harmonic and unscaled. The slab is fixed. Modes against the surface are rough, and those under 100 cm⁻¹ aren't listed.", "free_per_cm": [741, 699, 522, 418, 326, 309], "adsorbed_per_cm": [721, 632, 479, 371, 355, 295, 138, 104], "change_of_zero_point_energy_on_adsorption_eV": 0.02}, "other_relaxed_structures": [{"binding": "Its Cl is near enough to the surface's O for a long or partial bond. It accepts 1 hydrogen bond.", "closest_bonds": ["adsorbate Cl (which had bonds to 3 F) to surface O (which had bonds to 1 H and 1 Si), 2.33 Å"], "energy_from_the_same_zero_eV": -0.73}, {"binding": "No atom of it is within bonding distance of the surface, and it has no ordinary hydrogen bond.", "energy_from_the_same_zero_eV": -0.61}], "structure": {"about": "In Å, from the slab's nearest atom, with z along the outward normal.", "cell_ang": [[12.048, 0.0, 0.0], [-0.184, 12.041, 0.0], [0.0, 0.0, 32.0]], "adsorbate": ["Cl 1.70 -2.83 -0.12", "F 1.18 -1.18 -0.59", "F 3.23 -2.34 -0.25", "F 2.24 -4.39 0.34"], "nearest_atoms_of_the_slab": ["H 0.00 0.00 0.00", "O -0.58 -3.66 0.07", "O -0.66 0.71 0.11", "H -0.55 -4.35 0.73", "O 2.00 0.02 -3.11", "O 3.21 -4.99 -2.44", "O 2.73 -7.13 -0.82", "O -1.06 -2.76 -2.29", "Si 3.81 -6.34 -1.74", "O 5.02 -5.94 -0.76", "O 2.21 -2.66 -3.47", "Si 1.57 -1.26 -4.04", "O -0.06 1.55 -2.37", "Si -1.52 -3.90 -1.26", "O 6.48 -3.84 -0.75", "Si 1.45 1.55 -2.97", "Si -0.58 2.00 -0.87", "O -0.05 -1.29 -4.13", "Si 2.28 -4.29 -3.56", "O 0.78 -4.83 -3.32"]}}, "orbital_levels_from_the_vacuum_eV": {"about": "A thin slab's edges differ from a thick crystal's, and may be those of either face. An empty level within 1.2 eV of the vacuum is left out.", "r²SCAN+rVV10": {"clean_slab_over_the_whole_zone": {"highest_filled": -8.15, "lowest_empty": -1.94}, "free_adsorbate": {"highest_filled": -8.42, "lowest_empty": -4.98}, "with_the_adsorbate_on_the_mesh": {"highest_filled": -8.3, "lowest_empty": -4.73, "shares_of_those_on_the_adsorbate": [0.0, 0.91]}}, "HSE06": {"clean_slab_over_the_whole_zone": {"highest_filled": -9.09, "lowest_empty": -1.75}, "free_adsorbate": {"highest_filled": -9.54, "lowest_empty": -4.42}, "with_the_adsorbate_on_the_mesh": {"highest_filled": -9.24, "lowest_empty": -4.19, "shares_of_those_on_the_adsorbate": [0.0, 0.91]}}}, "runs_below": "They are those on the slab with its adsorbate, and any that ran out of memory. The references' had like inputs, and are left out with their warnings. The first steps were stopped after six on purpose, which the DFT code can call a failure.", "run_times": ["relaxations with a learned potential, and not DFT (105 atoms): 39 s on one shared H100.", "search for poses with the learned potential PET-MAD-S 1.6.0 and D3 (105 atoms): 1,510 s on 16 vCPUs (AMD EPYC).", "r²SCAN+rVV10 first steps from several poses in the DFT code, 3 runs (105 atoms): 200 to 333 s each on 8 vCPUs (AMD EPYC).", "r²SCAN+rVV10 relaxation, 4 runs (105 atoms): 88 to 109 s each on 8 vCPUs (AMD EPYC).", "r²SCAN+rVV10 forces at displaced structures, for vibrations, in the DFT code (105 atoms): 754 s on 8 vCPUs (AMD EPYC).", "r²SCAN+rVV10 single point, 3 runs (105 atoms): 208 to 470 s each on 8 vCPUs (Intel Xeon).", "rev-vdW-DF2 and RPBE single points (105 atoms): 48 s on 8 vCPUs (Intel Xeon).", "HSE06 single point (105 atoms): 21 s on one H200.", "ωB97M-V single point (105 atoms): 21 s on one H200."]}